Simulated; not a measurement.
{"formula": "Rb2CoPt2S4", "space_group": "C2/m", "property": "refractive index and optical absorption", "method": {"name": "r²SCAN+rVV10 by independent particles, moved to HSE06's gap, without excitons, local fields, phonons or spin–orbit coupling", "program": "dft", "known_error": "We have no test on magnets, and in our tests on 54 other crystals with direct gaps over 1.2 eV, it missed the refractive index measured below the gap by 3% on average."}, "notes": ["HSE06 can open a false gap in a magnetic chalcogenide, pnictide or intermetallic compound of V, Cr, Fe, Co or Ni that is really a metal, or make a real gap far too wide: in one of our tests three times the measured one.", "The onsets share the error of HSE06's gap. In our tests on 44 magnetic insulators of 3d metals, HSE06 missed the measured gap, mostly an edge of absorption, by 0.7 eV on average, and was usually too wide.", "The remaining notes are on the crystal's structure and ground state.", "r²SCAN's large moments can open a gap in a chalcogenide or pnictide of Fe, Co or Ni that is really a metal, as FeSe is, though a real gap may also be over twice as wide.", "r²SCAN+rVV10 can choose the wrong magnetic order, or give one to a crystal that really has none."], "caution": "Some of these results are doubtful; see the notes after them.", "values": {"refractive_index_at_long_wavelengths": 2.45, "electronic_permittivity": 6.01, "refractive_index_at_589_nm": 2.73, "refractive_index_at_589_nm_by_polarisation": {"along b": 2.57, "at 60° from c": 2.67, "at 30° from a": 2.95}, "birefringence_at_long_wavelengths": 0.249, "birefringence_at_589_nm": 0.377, "abbe_number": null, "onset_of_direct_absorption_at_1_per_μm_eV": 2.28, "onset_above_band_gap_eV": 0.27, "onset_of_direct_absorption_at_10_per_μm_eV": 2.37, "direct_absorption_at_589_nm_per_μm": 0, "efficiency_of_an_ideal_solar_cell_0.5_μm_thick_by_direct_absorption_percent": 14.6}, "structure": {"cell": {"a": 6.449, "b": 13.319, "c": 5.778, "beta": 120.4}, "sites": [["Rb", "4g", 0, 0.3414, 0], ["Co", "2a", 0, 0, 0], ["Pt", "2c", 0, 0, 0.5], ["Pt", "2d", 0, 0.5, 0.5], ["S", "8j", 0.1742, 0.112, 0.332]], "relaxed_in": "r²SCAN+rVV10", "starting_structure": "a calculated one, made by putting other elements into a structure from the Materials Project or the Crystallography Open Database and relaxing it with the learned potential PET-OMat"}, "ground_state": {"method": "r²SCAN+rVV10", "program": "dft", "energy_above_hull_meV_per_atom": 25, "magnetic_order": "antiferromagnetic"}, "notes_on_the_results": {"notes": ["Every transition is moved up by 1.18 eV, which makes the least direct gap 2.26 eV, as in HSE06. The band gap in HSE06 is 2.01 eV, and without phonons nothing is absorbed between the two.", "The transition across r²SCAN+rVV10's least direct gap is weak: its Kane energy 2|p|²/m is 0.02 eV, as a mean over polarisations. The first transition at that point whose mean Kane energy is 1 eV or more lies 2.12 eV higher.", "Some polarisation reaches 1 per μm at 2.26 eV, and at 2.62 eV all of them do, a spread of 0.36 eV. The first polarisation lies at 21° from b and the last at 48° from a, 82° apart.", "Up to 9 eV, the mean ε₂, smoothed by 0.1 eV, has peaks of 1.6 at 2.5 eV, 3.6 at 3.4 eV, 8.9 at 4.5 eV and 5.7 at 6.9 eV.", "The mean index rises by 0.0935 from 656 to 486 nm, for an Abbe number of 18.6, which doesn't count, since the crystal absorbs at or near those wavelengths.", "Sunlight (AM1.5G) offers 14.3 mA/cm² above the band gap of 2.01 eV, of which a film 500 nm thick on a mirror, with no reflection at its front, absorbs 9.3 by direct transitions. With only the radiative loss of a perfect absorber with that gap, a film's efficiency would be 14.6%. That is as uncertain as the absorption near the edge.", "The shift exceeds the gap that it corrects, so the strength of the absorption near the edge is uncertain. Where that absorption is strong, the index is uncertain too, even at long wavelengths. In a magnet one shift for all transitions is crude, and those within an ion's own shell, which colour many such crystals, are missing. If p, d or f levels of Pt form a band edge, spin–orbit coupling mixes them, which can brighten a weak or forbidden transition, though not one that parity forbids, and can shrink the spread between polarisations.", "The remaining notes are on the crystal's structure and ground state.", "The crystal's relaxation began in space group Fmmm with 9 atoms in the primitive cell, and didn't keep that symmetry."]}, "run_times": {"this_property": ["HSE06 single point with band energies (18 atoms, 24 k-points, bands at 7 k-points, spin-polarised): 86 s on 32 vCPUs (Intel Xeon).", "r²SCAN+rVV10 single point with independent-particle optics (18 atoms, 128 k-points, 64-point k-mesh for the optics, 204 bands, k·p interpolation between the k-points, spin-polarised): 2.0 min on 16 vCPUs (AMD EPYC).", "r²SCAN+rVV10 single point with independent-particle optics (18 atoms, 128 k-points, 1 k-point for the optics, 57 empty bands, spin-polarised): 2.1 min on 16 vCPUs (Intel Xeon).", "Together these used 1.9 vCPU-hours."]}}